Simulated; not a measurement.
{"formula": "Co4Ir3", "space_group": "I4/mmm", "property": "Bader charges", "method": {"name": "r²SCAN, with Bader's analysis of the density", "program": "our DFT code", "known_error": "In our tests on over 100 crystals, our DFT code's and VASP's mean charges of an element differed by 0.01 e in the median, and by about 0.3 e at most, in perchlorates, where our DFT code's match a calculation with all the electrons."}, "notes": ["Sites are numbered by element in the order of the structure's list, and are given only where an element's atoms differ by 0.05 e or more.", "A Bader charge is not an oxidation state: in a salt it's usually smaller, and in an alloy it also counts how the atoms share the space.", "Our own script averages the atoms' charges, and gives any maximum of the density on a bond between two like atoms of a non-metal or metalloid to those atoms.", "Electrons between the atoms, as in an electride, count as an atom's unless the density has a maximum there.", "The values leave out spin–orbit coupling.", "The remaining notes are on the crystal's structure and ground state.", "r²SCAN puts the magnetic metals Cr, Fe and Co too low in energy beside many of their compounds, so one that has been made can seem unstable, most of all where that element is among its competing phases.", "The magnetic orders were compared without spin–orbit coupling, which is strong on Ir, and can change which is lowest.", "r²SCAN can give a metal moments that are too large, or that the real one lacks, and can choose the wrong order."], "structure": {"cell": {"a": 2.758, "c": 23.061}, "sites": [["Co", "4e", 0, 0, 0.1347], ["Co", "4e", 0, 0, 0.4264], ["Ir", "2a", 0, 0, 0], ["Ir", "4e", 0, 0, 0.2909]], "relaxed_in": "r²SCAN", "starting_structure": "a calculated one from the Alexandria database"}, "values": {"mean_charges_e": {"Co": 0.26, "Ir": -0.35}, "charges_of_unlike_sites_e": {"Ir1": -0.54, "Ir2": -0.26}, "mean_basin_volumes_Å3": {"Co": 10.2, "Ir": 15.7}}, "ground_state": {"method": "r²SCAN", "program": "our DFT code", "energy_above_hull_meV_per_atom": 57, "magnetic_order": "antiferromagnetic"}, "run_times": {"this_property": ["Our DFT code, r²SCAN single point with Bader charges (14 atoms, 800 k-points, spin-polarised): 58 s on 16 vCPUs (AMD EPYC)."]}}